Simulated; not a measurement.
{"formula": "RbWSbO6", "space_group": "Ima2", "property": "Bader charges", "method": {"name": "r²SCAN, with Bader's analysis of the density", "program": "our DFT code", "known_error": "In our tests on over 100 crystals, our DFT code's and VASP's mean charges of an element differed by 0.01 e in the median, and by about 0.3 e at most, in perchlorates, where our DFT code's match a calculation with all the electrons."}, "notes": ["Sites are numbered by element in the order of the structure's list, and are given only where an element's atoms differ by 0.05 e or more.", "A Bader charge is not an oxidation state: in a salt it's usually smaller, and in an alloy it also counts how the atoms share the space.", "Our own script averages the atoms' charges, and gives any maximum of the density on a bond between two like atoms of a non-metal or metalloid to those atoms.", "The values leave out spin–orbit coupling.", "The remaining notes are on the crystal's structure and ground state.", "In a wide-gap oxide of Ti, V, Nb, Ta, Mo or W, the gap in r²SCAN is typically 0 to 15% below the measured edge of absorption, by our tests."], "values": {"mean_charges_e": {"Rb": 0.92, "W": 3.17, "Sb": 3.16, "O": -1.21}, "charges_of_unlike_sites_e": {"O1": -1.29, "O2": -1.1, "O3": -1.21, "O4": -1.22}, "mean_basin_volumes_Å3": {"Rb": 28.8, "W": 8.7, "Sb": 8.7, "O": 14.9}}, "structure": {"cell": {"a": 7.186, "b": 10.182, "c": 7.456}, "sites": [["Rb", "4b", 0.25, 0.1349, 0], ["W", "4b", 0.25, 0.7401, 0.2355], ["Sb", "4a", 0, 0, 0.4554], ["O", "4b", 0.25, 0.0757, 0.4519], ["O", "4b", 0.25, 0.6835, 0.4611], ["O", "8c", 0.0634, 0.6273, 0.146], ["O", "8c", 0.0636, 0.6292, 0.7671]], "relaxed_in": "r²SCAN", "starting_structure": "a calculated one from the Materials Project"}, "ground_state": {"method": "r²SCAN", "program": "our DFT code", "energy_above_hull_meV_per_atom": 0, "magnetic_order": "none"}, "run_times": {"this_property": ["Our DFT code, r²SCAN single point with Bader charges (18 atoms, 144 k-points): 55 s on 4 vCPUs (Intel Xeon)."]}}